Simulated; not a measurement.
{"step": "C2* → 2 C*", "face": "Rh(211)", "about": "Part of a network of reactions for the thermal atomic layer deposition of Rh on itself. The slab was cut from the crystal at rev-vdW-DF2's lattice (a = 3.811 Å), and is 8.4 Å thick, with its lowest 50% of atoms held. It has (111) terraces three atoms wide, between (100) steps. In rev-vdW-DF2's tests of this slab with Cl, CO and an adatom, a finer k-mesh than the energies' moved an energy of adsorption by up to 0.02 eV (1.3%), a wider cell (where the site was the same) by 0.006 eV (0.4%), and more held layers by 0.03 eV (1.7%), where the percentages are of those energies' mean size. The clean slab has no moment in rev-vdW-DF2, but r²SCAN+rVV10 has a magnetic state that is 2 meV an atom lower, which isn't used.", "method": "Plane-wave PAW DFT in our DFT code. rev-vdW-DF2 made the structures and vibrations, from starts that learned potentials proposed, and r²SCAN+rVV10, optB88-vdW and RPBE are single points on those structures. optB88-vdW is close kin to rev-vdW-DF2, so their agreement shows little, and RPBE has no dispersion, so it binds large fragments too weakly. A star marks what is adsorbed. Each fragment is alone in its cell on a clean face, where a film that grows is crowded and rough. Energies are electronic, with no zero-point energy unless they say so. The slab is Rh72, with its lowest 36 atoms held, in a cell of 1.07 nm² by 22.5 Å, with a dipole correction. Its k-mesh is 2×2 shifted for structures and 3×3 for energies, which are extrapolated from a Gaussian smearing of 0.2 eV. Each energy had a search for lower electronic states. rev-vdW-DF2's also tested for a magnet, and the other methods have spin only where it found one. Wavenumbers are with the slab held still, so by the reduced mass the stretch of a bond to one of its atoms is too low, by up to about half where that atom is much the lighter. Reactants and products are each at their lowest found, and apart, from runs that aren't among those timed here. Atoms count as bonded within 1.22 times the sum of their covalent radii plus 0.1 Å, and hollows of different stacking aren't told apart.", "search": "The learned potential PET-MAD began 18 scans and 40 guesses with the bonds half made, and refined the lowest, which it also tried at 24 other places. Another learned potential climbed from 32 copies of the lowest tops. DFT tried 4 of the lowest paths, and a lower one may exist. Moves between sites and conformers are taken to be faster than the step. One calculator jumped between all these structures, which is the likely cause of any warning on its trajectory's energy.", "known_errors": ["Against 15 barriers of small molecules on Ru, Rh, Ir and NiAl, derived from measurements (three are those of functionals that match molecular beams, one of them RPBE), the mean absolute error was 0.41 eV (46% of the mean size) in rev-vdW-DF2, 0.50 (55%) in r²SCAN+rVV10, 0.35 (39%) in optB88-vdW and 0.16 (18%) in RPBE. On average rev-vdW-DF2 put the 7 from the gas 0.56 eV (77%) too low, the 5 splittings on the surface 0.29 eV (31%) too low and the 3 recombinations 0.28 eV (22%) too high. In rev-vdW-DF2, 29 differences between them of over 0.2 eV (0.87 on average) were 58% off, and 86% had the right sign. So rev-vdW-DF2 missed our pass mark (0.2 eV and 25%, with differences under 50% off and 85% right in sign). RPBE met it. Trends between faces are barely tested. No measured case had a halogen, a precursor or a large ligand, or was on Mo or a silicide.", "No measured case had B, Si, P, a bare cluster or a C–C scission, and the error in an energy of formation grows with each atom.", "A random 162 steps were searched again on PET-MAD alone, about three times as hard and from another seed. In rev-vdW-DF2 its top was over 0.1 eV lower (about 14% of a typical barrier) in 24, and that much higher in 11. Only 10 of the lower ones were converged saddles that lead to the products, and those were at most 0.5 eV lower.", "As a test of the program alone, VASP made r²SCAN+rVV10 single points on the same structures for 1099 steps of smaller fragments without spin. Its barriers differed from our DFT code's by a mean 0.004 eV (0.6% of their mean size), and by at most 0.03."], "outcome": "The top is a saddle that was converged on DFT's forces, with a negative curvature along its mode. DFT relaxations from its two sides gave the structures before and after it. Those could stop at 0.05 eV/Å, so either may be a shelf and no true minimum.", "top_above_the_reactants_eV": {"rev-vdW-DF2": 1.45, "r²SCAN+rVV10": 1.53, "optB88-vdW": 1.48, "RPBE": 1.4, "range": "0.13 eV, 9% of their mean size (0.08 eV without RPBE)"}, "reaction_energy_eV": {"rev-vdW-DF2": -0.57, "r²SCAN+rVV10": -0.72, "optB88-vdW": -0.42, "RPBE": -0.5, "range": "0.30 eV, 54% of their mean size (0.30 eV without RPBE)", "signs": "agree"}, "rates": {"about": "By transition-state theory, at kT/h over the highest in free energy of the top and the two sides, with no tunnelling, diffusion or count of equivalent paths. Where two fragments meet, a constant is per site, and is to be multiplied by both coverages. The adsorbate's atoms vibrate harmonically on a rigid slab, with imaginary modes and those under 50 cm⁻¹ raised to that, which understates the entropy of what is loosely bound.", "°C": [200, 300, 400], "forward": {"rev-vdW-DF2_zero_point_change_to_the_top_eV": -0.06, "rev-vdW-DF2_prefactor_over_the_top_at_300_°C_per_s": "8.3e+12", "log10_rate_constant_per_s": {"rev-vdW-DF2": [-1.9, 0.8, 2.6], "r²SCAN+rVV10": [-2.7, 0.1, 2.0], "optB88-vdW": [-2.2, 0.4, 2.3], "RPBE": [-1.4, 1.2, 3.0], "range": [1.3, 1.1, 1.0], "range_without_RPBE": [0.8, 0.7, 0.6]}}, "backward": {"rev-vdW-DF2_zero_point_change_to_the_top_eV": -0.04, "rev-vdW-DF2_prefactor_over_the_top_at_300_°C_per_s": "9.5e+12", "log10_rate_constant_per_s": {"rev-vdW-DF2": [-8.1, -4.4, -1.8], "r²SCAN+rVV10": [-10.6, -6.4, -3.5], "optB88-vdW": [-7.0, -3.4, -1.0], "RPBE": [-6.9, -3.4, -0.9], "range": [3.7, 3.0, 2.6], "range_without_RPBE": [3.6, 3.0, 2.5]}}}, "in_rev-vdW-DF2": {"apart": {"C2*": "C to 2 Rh; C to 3 Rh", "C*": "C to 5 Rh"}, "along_the_path": {"before": {"eV_against_the_top_on_the_structures_mesh": -1.43, "parting_C1–C2_Å": 1.37, "bonded": "C to 2 Rh; C to 3 Rh"}, "top": {"eV_against_the_top_on_the_structures_mesh": 0.0, "parting_C1–C2_Å": 1.93, "bonded": "C to 4 Rh; C to 3 Rh"}, "after": {"eV_against_the_top_on_the_structures_mesh": -1.12, "parting_C1–C2_Å": 3.01, "bonded": "C to 5 Rh; C to 3 Rh"}}, "at_the_top": {"bonds_to_the_slab_Å": {"C1–Rh(s)": [2.0, 2.07, 2.08, 2.15], "C2–Rh(s)": [1.91, 1.98, 2.04]}, "bader_charge_e": -0.76, "bader_charges_e": {"C1": -0.4, "C2": -0.35}, "work_function_eV": {"clean": 5.15, "with_it": 5.26}, "d_band_centre_of_the_bonded_atoms_when_clean_eV": -1.78, "largest_move_of_a_slab_atom_Å": 0.18, "wavenumbers_cm-1": "499i 297 412 441 487 547", "structure_Å": "C1 0.00 0.00 0.05; C2 1.83 0.62 0.17; Rh(s) -0.71 1.39 -1.30; Rh(s) 1.35 -0.36 -1.48; Rh(s) -2.12 -0.33 0.06; Rh(s) -0.03 -2.00 0.07; Rh(s) 1.68 2.35 -0.62; Rh(s) 3.73 0.50 -0.55"}}, "run_times": ["a search for a fragment's poses with the learned potential PET-MAD (74 atoms): 75 s on 16 vCPUs (AMD EPYC).", "a search for a step's saddles with the learned potential PET-MAD (74 atoms): 610 s on 16 vCPUs (AMD EPYC).", "rev-vdW-DF2 search for a saddle and its ends in our DFT code, with the learned potential PET-MAD choosing the steps, 2 runs (74 atoms): 606 to 617 s each on 16 vCPUs (AMD EPYC, Intel Xeon).", "rev-vdW-DF2 relaxation of a slab in our DFT code (72 atoms): 34 s on 16 vCPUs (AMD EPYC).", "rev-vdW-DF2 single point on a slab in our DFT code, with a search for lower electronic states, 3 runs (72 to 74 atoms): 15 to 287 s each on 16 vCPUs (AMD EPYC).", "r²SCAN+rVV10 single point on a slab in our DFT code, with a search for lower electronic states, 2 runs (72 to 74 atoms): 139 to 266 s each on 16 vCPUs (AMD EPYC, Intel Xeon).", "optB88-vdW single point on a slab in our DFT code, with a search for lower electronic states, 2 runs (72 to 74 atoms): 33 to 40 s each on 16 vCPUs (AMD EPYC).", "RPBE single point on a slab in our DFT code, with a search for lower electronic states, 2 runs (72 to 74 atoms): 33 to 38 s each on 16 vCPUs (AMD EPYC).", "searches for saddles and their ends with a learned potential, and not DFT (74 atoms): 19 s on one shared H100.", "rev-vdW-DF2 force constants of an adsorbate by finite differences in our DFT code (74 atoms): 193 s on 16 vCPUs (AMD EPYC)."]}